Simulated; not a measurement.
{"formula": "CaRhF6", "space_group": "R-3", "property": "surface energy and band edges", "of": {"face": "(0 0 0 1)", "termination": "half a plane of Ca, with 3 F at 1.32 Å beneath it as cut"}, "method": {"name": "r²SCAN on a slab", "program": "dft"}, "notes": ["Those differ slightly, which adds to the error of any difference between the runs, and can by itself fail a check.", "The cut leaves half of one plane on each side, and a face that ends in a whole plane can have very different values.", "The cut breaks 12.6 Ca–F (2.26 Å) bonds per nm², for the two new faces together.", "The slab is bare and stoichiometric. A learned potential (PET-OMat) chose its cut and starting positions, from which r²SCAN relaxed it.", "The remaining notes are on the crystal's structure and ground state.", "r²SCAN can choose the wrong magnetic order, or give one to a crystal that really has none."], "caution": "Some of these results are doubtful; see the notes after them.", "values": {"surface_energy_J_per_m2": null, "ionisation_energy_eV": null, "electron_affinity_eV": null}, "structure": {"cell": {"a": 5.248, "c": 14.638}, "sites": [["Ca", "3a", 0, 0, 0], ["Rh", "3b", 0, 0, 0.5], ["F", "18f", -0.0038, 0.2933, 0.4232]], "relaxed_in": "r²SCAN", "starting_structure": "a calculated one from the Materials Project", "slab": {"atoms": 48, "thickness_A": 14.6, "surface_cell": {"a": 5.25, "b": 9.09, "gamma": 90.0}}}, "ground_state": {"method": "r²SCAN", "program": "dft", "energy_above_hull_meV_per_atom": 0, "magnetic_order": "ferromagnetic", "kind_of_order_is_decided_in_this_method": false}, "notes_on_the_results": {"notes": ["More than 3.5 Å below the face, neighbouring atoms move 1.2 Å against each other as the slab relaxes, so it may no longer be a piece of this crystal. So its figures are unreliable, and none is given as a value.", "The remaining notes are on the crystal's structure and ground state.", "Learned potentials relaxed some other structures of this formula and put them higher, and DFT didn't calculate them, so one may still be lower.", "The magnetic order is undecided, since the lowest states are too close to rank with confidence.", "The gap depends on the order: in r²SCAN and on the same k-points, another state, with opposed spins and no net moment, has a gap that is 0.12 eV wider.", "Without a U, the gap in r²SCAN of a compound with moments on an open d shell can be several times too narrow.", "The ground state leaves out spin–orbit coupling, which is strong on Rh, and can change or remove the moments, and with them the order and any gap."], "on_the_method": {"known_error": "None applies, since it gives no value."}}, "run_times": {"this_property": ["The learned potential PET-OMat, first guess at the structure, which DFT may not use (8 atoms): 9 s on 4 vCPUs (AMD EPYC).", "The learned potential PET-OMat, screening and relaxations of candidate slabs, 3 runs (at most 96 atoms): from 93 s (1 face) to 13 min (14 faces) on 16 vCPUs, summing to 17 min.", "r²SCAN relaxation in a fixed cell, 9 runs (spin-polarised, cell with vacuum): from 37 s (24 atoms, 20 k-points, 7 steps) to 6.4 min (48 atoms, 15 k-points, 15 steps) on 16 vCPUs (AMD EPYC), summing to 20 min.", "r²SCAN single point, 14 runs (spin-polarised): from 21 s (24 atoms, 36 k-points, cell with vacuum) to 15 min (40 atoms, 110 k-points, cell with vacuum) on 16 vCPUs (AMD EPYC), summing to 39 min.", "r²SCAN single point, 3 runs (spin-polarised): from 24 s (8 atoms, 252 k-points) to 41 s (24 atoms, 16 k-points, cell with vacuum) on 4 vCPUs (AMD EPYC), summing to 91 s.", "r²SCAN single point (40 atoms, 36 k-points, spin-polarised, cell with vacuum): 10 min on 16 vCPUs (AMD EPYC).", "r²SCAN relaxation in a fixed cell (24 atoms, 25 k-points, spin-polarised, cell with vacuum, 6 steps): 4.1 min on 16 vCPUs (AMD EPYC).", "r²SCAN single point with band energies (40 atoms, 121 k-points, bands at 14 k-points, spin-polarised, cell with vacuum): 3.6 min on 16 vCPUs (AMD EPYC).", "r²SCAN single point with band energies, 2 runs (8 atoms, bands at 1 k-point, spin-polarised): 10 s (4×4×4 k-mesh) and 14 s (196 k-points) on 4 vCPUs (AMD EPYC).", "HSE06 single point (8 atoms, 4×4×4 k-mesh, spin-polarised): 13 s on 16 vCPUs (AMD EPYC).", "HSE06 single point (24 atoms, 16 k-points, spin-polarised, cell with vacuum): 21 min on 16 vCPUs (AMD EPYC).", "Together these used 31 vCPU-hours.", "These runs were for 5 cuts of its faces together."]}}